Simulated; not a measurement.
{"formula": "TlIn3Br4", "space_group": "Cmmm", "property": "orbital make-up of the electronic states", "method": {"name": "r²SCAN+rVV10, with Löwdin's projections of the states", "program": "our DFT code", "known_error": "In our tests on 61 crystals, our DFT code and VASP agreed within 0.05 eV on a centre and 1 point on a share nine times in ten, but another choice of orbitals often changes a share by 10 to 60% of itself, and typically moves a centre by 0.1 eV, or by 0.3 for an early metal's d and 0.7 for a metal's p."}, "notes": ["Our DFT code projects the states on free atoms' orbitals, made orthogonal by Löwdin's method, and our own script averages over energy, so counts and shares are approximate.", "A shell's centre is the mean energy of the middle 80% of its filled states, over all its element's atoms, and its marks are the means around their 10% and 90% points. Its count includes its share of the bonds, so a formally empty shell has one too.", "Energies are from the valence-band top, and states are counted down to −17 eV. A shell may have gaps between its marks, so its centre is a mean and needn't be a level. Weight in a distant band can pull a mark far out, and the centre too.", "The shares of the highest filled and the lowest empty state are means over any states that are degenerate with them. Those within 0.3 eV can differ, since a flatter band nearby can outweigh that state.", "The rest of the states lies in shells that aren't named, such as most elements' outer s, or in no orbital, as between the atoms.", "These states are calculated without spin–orbit coupling, which would split Br 4p, In 5p and Tl 6p.", "The remaining notes are on the crystal's structure and ground state.", "Without spin–orbit coupling, the gap in r²SCAN+rVV10 of a halide of Tl or Pb is typically about 10% too narrow.", "With spin–orbit coupling a gap in r²SCAN+rVV10 is usually too narrow, so it needn't be nearer the real one than the gap without."], "values": {"filled_shells": {"Tl 6s": {"electrons_per_atom": 2.0, "centre_eV": -4.92, "lower_mark_eV": -6.0, "upper_mark_eV": -1.9}, "Tl 6p": {"electrons_per_atom": 0.8, "centre_eV": null, "lower_mark_eV": null, "upper_mark_eV": -1.8}, "In 5s": {"electrons_per_atom": 1.9, "centre_eV": -3.2, "lower_mark_eV": -5.3, "upper_mark_eV": -0.9}, "In 5p": {"electrons_per_atom": 0.8, "centre_eV": null, "lower_mark_eV": null, "upper_mark_eV": -2.0}, "Br 4p": {"electrons_per_atom": 5.3, "centre_eV": -3.26, "lower_mark_eV": -5.0, "upper_mark_eV": -1.6}}, "shares_within_0.3_eV_of_the_valence_band_top_percent": {"In 5s": 49, "Br 4p": 46, "In 5p": 4, "the rest": 1}, "shares_within_0.3_eV_of_the_conduction_band_bottom_percent": {"In 5p": 63, "Tl 6p": 19, "Br 4p": 3, "In 5s": 1, "the rest": 14}, "shares_of_the_highest_filled_state_percent": {"In 5s": 51, "Br 4p": 49, "the rest": 1}, "shares_of_the_lowest_empty_state_percent": {"In 5p": 71, "Tl 6p": 13, "the rest": 15}}, "structure": {"cell": {"a": 9.277, "b": 13.128, "c": 4.645}, "sites": [["Tl", "2a", 0, 0, 0], ["In", "2b", 0.5, 0, 0], ["In", "4f", 0.25, 0.25, 0.5], ["Br", "4h", 0.2516, 0, 0.5], ["Br", "4i", 0, 0.2509, 0]], "relaxed_in": "r²SCAN+rVV10", "starting_structure": "a calculated one from the Alexandria database"}, "ground_state": {"method": "r²SCAN+rVV10", "program": "our DFT code", "energy_above_hull_meV_per_atom": 66, "magnetic_order": "none"}, "notes_on_the_results": {"notes": ["Part of Tl 6p lies far down, among the s bands, which pull its lower mark down to −15.5 eV, and can pull its centre too, which comes out at −5.13 eV, so neither is given as a value.", "Part of In 5p lies far down, among the s bands, which pull its lower mark down to −15.4 eV, and can pull its centre too, which comes out at −4.99 eV, so neither is given as a value."]}, "run_times": {"this_property": ["Our DFT code, r²SCAN+rVV10 single point with density of states (8 atoms, 96 k-points, 768-point k-mesh for the density of states): 19 s on 16 vCPUs (Intel Xeon)."]}}